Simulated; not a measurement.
{"formula": "Cu7Au3Al4", "space_group": "C2/m", "property": "relaxed structure and formation energy", "method": {"name": "r²SCAN", "program": "our DFT code", "known_error": "On alloys and other crystals with few anions or none in our tests, it missed measured formation enthalpies by 0.05 eV per atom and volumes by 1.5% on average. Its competing phases and elements may have used any of our builds. Put on one zero, their energies agreed within 0.13 meV per atom in nine of ten, but about one magnetic run in fifty ended in another state."}, "notes": ["A learned potential took the relaxation's first steps, and DFT finished it. No distortion of lower symmetry was looked for, except any that an order of spins or orbitals brings, so the crystal may be unstable against one.", "The values with spin–orbit coupling rest on a further run, with no atom moved. All the others leave it out. In our tests on six compounds, our DFT code and VASP differed by 0.01 eV per atom on average in the coupling's effect on the formation energy.", "The hull is built from a list of measured and predicted phases of these elements, in the same method. Most of those were relaxed by a learned potential and then loosely by DFT, which in a few left the potential's cell as it was.", "In our tests the cohesive energies of 22 transition metals missed by 0.4 eV per atom on average, and a compound carries its elements' errors in proportion.", "The states at the Fermi level are averaged over about 0.1 eV.", "A label such as Cu1 counts that element's sites, in the structure's order.", "The formation energy is relative to fcc Cu, fcc Au and fcc Al.", "Our list of phases has no other structure of this formula, so none was compared."], "structure": {"cell": {"a": 12.128, "b": 4.02, "c": 9.92, "beta": 126.87}, "sites": [["Cu", "2a", 0, 0, 0], ["Cu", "4i", 0.1837, 0, 0.926], ["Cu", "4i", 0.3402, 0, 0.5077], ["Cu", "4i", 0.4416, 0, 0.085], ["Au", "2c", 0, 0, 0.5], ["Au", "4i", 0.2906, 0, 0.7406], ["Al", "4i", 0.0726, 0, 0.2916], ["Al", "4i", 0.3637, 0, 0.265]], "relaxed_in": "r²SCAN", "before_relaxation": {"source": "a calculated one from the Alexandria database", "space_group": "C2/m", "cell": {"a": 12.383, "b": 4.076, "c": 9.952, "beta": 127.16}, "sites": [["Cu", "2a", 0, 0, 0], ["Cu", "4i", 0.1824, 0, 0.9245], ["Cu", "4i", 0.3403, 0, 0.5082], ["Cu", "4i", 0.4424, 0, 0.0891], ["Au", "2c", 0, 0, 0.5], ["Au", "4i", 0.2916, 0, 0.7415], ["Al", "4i", 0.0742, 0, 0.2937], ["Al", "4i", 0.3602, 0, 0.2637]]}}, "values": {"formation_energy_eV_per_atom": -0.185, "energy_above_hull_meV_per_atom": 73, "cohesive_energy_eV_per_atom": 3.89, "band_gap_eV": 0.0, "states_at_fermi_level_per_eV_per_atom": 0.28, "unenhanced_sommerfeld_coefficient_mJ_per_K2_per_mol_of_atoms": 0.67, "density_g_per_cm3": 9.82, "volume_Å3_per_atom": 13.82, "magnetic_order": "none", "formation_energy_with_spin_orbit_eV_per_atom": -0.195, "band_gap_with_spin_orbit_eV": 0.0, "states_at_fermi_level_with_spin_orbit_per_eV_per_atom": 0.29, "dimensions_of_bonding": 3, "is_polar": false, "nearest_neighbours_Å": {"Cu–Cu": 2.44, "Cu–Al": 2.47, "Cu–Au": 2.61, "Au–Al": 2.69}, "neighbours": {"Cu1": "6 Cu (4 at 2.44 and 2 at 2.73 Å), 2 Al at 2.47 Å and 4 Au at 3.04 Å", "Cu2": "6 Cu at 2.44 to 2.73 Å, 4 Al (1 at 2.50, 2 at 2.58 and 1 at 2.69 Å) and 1 Au at 2.81 Å", "Cu3": "5 Al at 2.57 to 2.88 Å, 5 Au (1 at 2.71, 2 at 2.82 and 2 at 2.83 Å) and 2 Cu at 2.91 Å", "Cu4": "6 Cu at 2.44 to 2.78 Å, 3 Al (1 at 2.47 and 2 at 2.62 Å) and 2 Au at 2.61 and 2.74 Å", "Au1": "6 Al (2 at 2.69 and 4 at 2.75 Å), 4 Cu at 2.83 Å and 2 Au at 2.83 Å [cuboctahedron]", "Au2": "8 Cu at 2.61 to 3.04 Å, 4 Al (2 at 2.72 and 2 at 2.74 Å) and 1 Au at 2.83 Å", "Al1": "7 Cu at 2.47 to 2.62 Å and 3 Au (1 at 2.69 and 2 at 2.74 Å)", "Al2": "6 Cu at 2.47 to 2.88 Å and 4 Au (2 at 2.72 and 2 at 2.75 Å)"}, "shortest_distances_of_other_pairs_Å": {"Al–Al": 3.12}, "lowest_mixture_of_other_formulas": [{"formula": "Cu2AuAl", "space_group": "Pmmn", "share_of_atoms": 0.743, "formation_energy_eV_per_atom": -0.245, "structure_is_by_analogy": true}, {"formula": "Cu3Al", "space_group": "Pmmn", "share_of_atoms": 0.171, "formation_energy_eV_per_atom": -0.199, "structure_is_from": "the Materials Project"}, {"formula": "AuAl2", "space_group": "Fm-3m", "share_of_atoms": 0.086, "formation_energy_eV_per_atom": -0.483, "structure_is_from": "the Materials Project"}], "energy_above_that_mixture_meV_per_atom": 73}, "notes_on_the_results": {"notes": ["No lower state came from starting with parallel spins."]}, "run_times": {"relaxation_and_ground_state": ["The learned potential PET-MAD, first guess at the structure, which DFT may not use (14 atoms): 13 s on 4 vCPUs (Intel Xeon).", "Our DFT code, r²SCAN single point, 2 runs (14 atoms): 12 s (180 k-points, light settings) and 17 s (48 k-points, spin-polarised) on 4 vCPUs (AMD EPYC).", "Our DFT code, r²SCAN single point, 3 runs (14 atoms): from 13 s (180 k-points, spin-polarised, light settings) to 26 s (480 k-points) on 16 vCPUs, summing to 54 s.", "Our DFT code, r²SCAN relaxation, 2 runs (14 atoms): 16 s (200 k-points, 5 steps) and 18 s (480 k-points, 4 steps) on 16 vCPUs.", "Our DFT code, r²SCAN single point with band energies (14 atoms, 225 k-points, bands at 347 k-points): 25 s on 16 vCPUs (AMD EPYC).", "Our DFT code, r²SCAN single point with density of states (14 atoms, 108 k-points, 864-point k-mesh for the density of states): 31 s on 16 vCPUs (Intel Xeon).", "Our DFT code, r²SCAN+SOC single point with density of states (14 atoms, 108 k-points, 864-point k-mesh for the density of states): 44 s on 16 vCPUs (AMD EPYC).", "Together these used 53 vCPU-minutes."]}}